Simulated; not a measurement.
{"material": "rutile TiO₂ with 4 La for Ti and 2 O vacancies in 8 formula units, in the lowest arrangement found, stress-free", "wanted": "its permittivity, soft modes and gap, as a capacitor's dielectric", "series": ["rutile TiO₂ with 4 M for Ti and 2 O vacancies in 8 formula units, in the lowest arrangement found, stress-free: M changes", "rutile TiO₂ with n times 2 La for Ti and 1 O vacancy, in the lowest arrangement found, stress-free: the share changes"], "method": "Plane-wave PAW DFT in VASP 6.6.1 (a patched build, r10), at 0 K and without spin, in a neutral periodic cell, Ti₄La₄O₁₄. It has a cutoff of 600 eV, mostly the GW potentials, a correction for Pulay stress, and 16 k-points, moved a quarter of a step off Γ. The learned potential PET-MAD relaxed all 228 distinct arrangements of the added and missing atoms. It then searched for distortions from 238 shaken starts, and PBEsol relaxed its lowest 2 minima and went on from the lowest. The arrangements had two searches, of which the second and longer favoured symmetric ones, and replaced the first only if PBEsol put it 3 meV per formula unit lower. As the cell repeats, its added La atoms form endless sheets of sites under 4.7 Å apart. Each functional relaxed the atoms and the lattice itself, and went on downhill wherever a vibration at Γ was unstable, alone or with a strain, whose stiffness was taken from the learned potential. So only distortions with this cell's period were tried. Force constants are by central differences: along all 63 directions in PBEsol, and along the soft and polar ones (12 in r²SCAN+rVV10 and 12 in the LDA) in the others, with PBEsol's between the rest. Optical permittivities and Born charges are by perturbation theory, which VASP doesn't have for meta-GGAs. So each permittivity that is labelled r²SCAN+rVV10 has that functional's structure and forces, but PBEsol's optical part and Born charges on that structure. For fields of 1 MV/cm, the atoms are relaxed at fixed strain under the field's forces on their zero-field Born charges, with the symmetry that the field leaves. Gaps are on a finer mesh through Γ. A hybrid's is for the r²SCAN+rVV10 structure, as PBEsol's gap there plus the hybrid's change from it on a coarse mesh. The dielectric-dependent hybrid is PBE0 with its share of exact exchange set to 1 over PBEsol's mean optical permittivity there.", "definitions": "Permittivities are relative and at fixed strain, for one domain with classical ions at 0 K, and have no part from moving walls, hopping defects or carriers. a, b and c are the conventional axes of the ideal rutile structure, as this cell deforms them. Where it shears them, values along a, b and c are along the three perpendicular directions that lie nearest to them. A mean is a third of the trace. A numerical range is for every force constant being 0.1 eV/Å² stiffer or softer, and a permittivity is given as over a value where a direction that carries a dipole is too flat to resolve. The permittivity between two fields is the change in electric displacement over the change in field, each applied to the relaxed cell. An axis's soft mode is the lowest transverse vibration that gives at least a tenth of the ions' permittivity along it, or else the one that gives most. Where several give about a tenth, a slight change in the forces can change which that is. A negative frequency is an imaginary one. A polar distortion is one that allows a polarisation which the ions on their ideal sites wouldn't, and may be only a dopant's off-centring. Shifts are from the nearest ideal sites, less the anions' mean shift. Their polarisation has no part from the electrons, and includes that of the atoms that move around a dopant or vacancy, which isn't ferroelectricity. Space groups hold within 0.012 Å, and coordinations are Hoppe's effective ones. A cell's framework is the bonds of the cations on Ti's sites, up to 1.3 times each one's mean length. The cell counts as its phase while it keeps most of the ideal framework's bonds, gains few others, and keeps roughly its shape, so it may be tilted, distorted, or rebuilt around a dopant.", "known_errors": ["Against measurements, where the first method is judged by marks that were set beforehand. In these checks alone, a cell with any polar distortion counts as having a 1/ε of 0, since none of the measured crystals is ferroelectric.", "1/ε of rutile, anatase, SnO₂ and GeO₂ at room temperature, in r²SCAN+rVV10, PBEsol and the LDA: 7 values are off by a mean 27%, 31% and 21%, or with signs −23%, −31% and −19% (mark 20%). That misses.", "1/ε of rutile, titanates and BaZrO₃ under 50 K, in r²SCAN+rVV10, PBEsol and the LDA: 6 values are off by a mean 32%, 49% and 31%, or with signs −27%, −49% and −2.7% (mark 20%). That misses.", "1/ε between undoped oxides or their axes, in r²SCAN+rVV10, PBEsol and the LDA: 20 changes are off by 23%, 24% and 26% of their mean size (mark 50%); the sign is right in 20, 20 and 20 of 20 (mark 80%). That passes. Scored again afterwards, with each polar cell's own permittivity: 20 changes are off by 24%, 26% and 26% of their mean size; the sign is right in 20, 19 and 20 of 20.", "1/ε with doping or alloying, in rutile, perovskites and MgO, where Al in rutile has only a sign, in r²SCAN+rVV10, PBEsol and the LDA: 7 changes are off by 132%, 122% and 136% of their mean size (mark 50%); the sign is right in 8, 5 and 7 of 10 (mark 80%). That misses. Scored again afterwards, with each polar cell's own permittivity: 7 changes are off by 62%, 72% and 63% of their mean size; the sign is right in 8, 6 and 7 of 10.", "SrTiO₃'s permittivity between ±1 MV/cm at room temperature, from a fit that is probably extrapolated, and which of two directions in rutile a field lowers more, in r²SCAN+rVV10, PBEsol and the LDA: 1 value is off by 39%, 54% and 17%, or with signs 39%, 54% and 17% (mark 30%); the sign is right in 1, 1 and 1 of 1 (mark 100%). That misses.", "Undoped oxides' soft modes at room temperature, in r²SCAN+rVV10, PBEsol and the LDA: 11 values are off by a mean 17%, 27% and 15%, or with signs −14%, −27% and −9% (mark 15%). That misses.", "Undoped oxides' lattice constants at room temperature, in r²SCAN+rVV10, PBEsol and the LDA: 12 values are off by a mean 0.2%, 0.3% and 1.2%, or with signs −0.2%, −0.3% and −1.2% (mark 0.5%). That passes.", "Undoped oxides' optical permittivity, which for the first method is PBEsol's on its structure, in r²SCAN+rVV10, PBEsol and the LDA: 7 values are off by a mean 15%, 16% and 15%, or with signs 15%, 16% and 15% (mark 10%). That misses.", "Undoped oxides' gaps, mostly optical ones, in HSE06, the dielectric-dependent hybrid, r²SCAN+rVV10, PBEsol and the LDA: 18 values are off by a mean 8%, 6%, 29%, 42% and 40%, or with signs −2.6%, 3.0%, −29%, −42% and −40% (mark 10%); 11 changes are off by 38%, 20%, 38%, 48% and 43% of their mean size (mark 50%); the sign is right in 10, 11, 10, 9 and 10 of 11 (mark 80%). That passes.", "Undoped rutile TiO₂ is much too soft here. Its permittivity in r²SCAN+rVV10 is about 270 along a and 440 along c, against a measured 90 and 167 at room temperature, and 115 and 251 at 4 K (Samara and Peercy). So it probably turns polar too readily with strain or dopants. In PBEsol even the stress-free crystal distorts, by its vibration at (½, ½, ¼), which the real one doesn't.", "A ferroelectric cell's permittivity is that of one frozen domain. So a dopant or strain that makes it more polar can lower it here, and yet raise it at room temperature, by bringing the Curie point nearer. No such permittivity has a check against measurements.", "A finer k-mesh moved a soft mode's force constant by up to 0.1 eV/Å² in rutile, anatase and SrTiO₃, which is about 3% of a permittivity of 100, and 30% of one of 1,000. Equivalent axes can differ by as much. Four cases were repeated whole on finer meshes, which moved their gaps by under 1%.", "In the first 63 repeats in Quantum ESPRESSO, with other potentials, PBEsol's 1/ε differed by a median 3%. Soft crystals differed more: KTaO₃'s permittivity was about 330 here and 2,500 there, and BaO's 109 and 75.", "A doped cell is one arrangement, and not an average over them. So the arrangement, and the cell's shape, can decide the sign of a change, and of a trend with the share.", "The learned potential slightly favours polar forms. Of the first 135 cells that were searched again from another seed, two ended lower, by 1 and 4 meV per formula unit. "], "doubts": ["Some of these results are doubtful; see the notes after them."], "static_permittivity_along_a_b_c": {"r²SCAN+rVV10": [22.2, 22.2, 25.4], "PBEsol": [22.4, 22.4, 25.3], "LDA": [21.0, 21.0, 23.6]}, "mean_static_permittivity": {"r²SCAN+rVV10": 23.3, "PBEsol": 23.4, "LDA": 21.8}, "principal_static_permittivities": {"r²SCAN+rVV10": [19.1, 19.4, 31.3], "PBEsol": [19.4, 19.5, 31.4], "LDA": [18.3, 18.5, 28.7]}, "optical_permittivity_along_a_b_c": {"PBEsol on the r²SCAN+rVV10 structure": [4.9, 4.9, 5.17], "PBEsol": [4.91, 4.91, 5.17], "LDA": [4.97, 4.97, 5.24]}, "along c (the most polarisable axis in PBEsol)": {"static_permittivity's_numerical_range": {"r²SCAN+rVV10": [25.0, 25.8], "PBEsol": [25.0, 25.7], "LDA": [23.3, 23.9]}, "permittivity_between_fields_of_±1_MV_per_cm": {"r²SCAN+rVV10": 25.4, "PBEsol": 25.3, "LDA": 23.6}, "polarisation_gained_in_each_field_uC_per_cm2": {"r²SCAN+rVV10": [2.17, 2.15], "PBEsol": [2.16, 2.14], "LDA": [2.01, 2.0]}, "energy_stored_in_each_field_J_per_cm3": {"r²SCAN+rVV10": [1.08, 1.07], "PBEsol": [1.08, 1.07], "LDA": [1.01, 1.0]}}, "soft_mode_along_a_b_c_per_cm": {"r²SCAN+rVV10": [123, 123, 142], "PBEsol": [122, 122, 141], "LDA": [127, 127, 146]}, "its_share_of_the_ions'_permittivity": {"r²SCAN+rVV10": [0.15, 0.15, 0.2], "PBEsol": [0.16, 0.16, 0.19], "LDA": [0.17, 0.17, 0.14]}, "the_cell's_lowest_and_highest_optical_vibration_per_cm": {"PBEsol": [70, 800]}, "gap_eV": {"r²SCAN+rVV10": 3.35, "PBEsol": 2.9, "LDA": 2.88, "HSE06": 4.56, "dielectric-dependent hybrid": 4.85}, "dielectric-dependent_hybrid's_share_of_exact_exchange": 0.2, "space_group": {"r²SCAN+rVV10": "Cc, with a polar distortion", "PBEsol": "Cc, with a polar distortion", "LDA": "Cc, with a polar distortion"}, "a_b_c_A": {"r²SCAN+rVV10": [4.849, 4.849, 3.325], "PBEsol": [4.841, 4.841, 3.312], "LDA": [4.799, 4.799, 3.278]}, "angles_deg": {"r²SCAN+rVV10": [91.2, 91.2, 97.4], "PBEsol": [91.1, 91.1, 97.2], "LDA": [91.1, 91.1, 97.1]}, "volume_per_formula_unit_A3": {"r²SCAN+rVV10": 38.75, "PBEsol": 38.48, "LDA": 37.44}, "mean_polar_shift_of_Ti_along_a_b_c_A": {"r²SCAN+rVV10": [-0.007, -0.007, 0.158], "PBEsol": [-0.008, -0.008, 0.159], "LDA": [-0.013, -0.013, 0.16]}, "polarisation_of_the_ions'_shifts_by_formal_charges_uC_per_cm2": {"r²SCAN+rVV10": 28.8, "PBEsol": 28.7, "LDA": 30.1}, "what_explains_them_in_r²SCAN+rVV10": {"by_element": {"La": {"mean_bond_A": 2.432, "shortest_bond_A": 2.266, "coordination": 6.0, "largest_shift_A": 0.7, "mean_PBEsol_born_charge_along_a_b_c_e": [4.37, 4.37, 4.32]}, "Ti": {"mean_bond_A": 1.893, "shortest_bond_A": 1.769, "coordination": 4.7, "largest_shift_A": 0.52, "mean_PBEsol_born_charge_along_a_b_c_e": [4.39, 4.39, 5.09]}, "O": {"largest_shift_A": 0.91, "mean_PBEsol_born_charge_along_a_b_c_e": [-2.5, -2.5, -2.69]}}, "framework's_bonds": {"ideal": 42, "lost": 0, "new": 4}, "cations_on_the_sites_beside_each_anion_vacancy": ["La Ti Ti", "La Ti Ti"], "valence_edge": {"over_the_mean_potential_at_the_oxygen_cores_eV": 122.29, "elements'_shares": {"O": 0.91, "La": 0.08}}, "conduction_edge": {"over_the_mean_potential_at_the_oxygen_cores_eV": 125.64, "elements'_shares": {"Ti": 0.83, "O": 0.1, "La": 0.07}}}, "changes": {"from": "rutile TiO₂, stress-free", "1000 over the mean static permittivity": {"r²SCAN+rVV10": 39.9, "PBEsol": 40.6, "LDA": 41.7, "methods_agree_on_the_sign": "yes"}, "the permittivity between fields of ±1 MV/cm along the most polarisable axis": {"r²SCAN+rVV10": -278.6, "PBEsol": -389.7, "LDA": -248.4, "methods_agree_on_the_sign": "yes"}, "the gap, in eV": {"r²SCAN+rVV10": 1.14, "PBEsol": 1.03, "LDA": 1.04, "HSE06": 1.16, "dielectric-dependent hybrid": 1.85, "methods_agree_on_the_sign": "yes"}}, "r²SCAN+rVV10_structure": {"cell_A": [[4.526, 4.526, -0.109], [5.151, -5.151, 0.0], [-4.767, 0.384, -6.596]], "fractional_positions": {"La": "0.3251 0.9512 0.7576; 0.8251 0.3065 0.7576; 0.2187 0.3145 0.4617; 0.7187 0.6472 0.4617", "Ti": "0.1361 0.6767 0.2464; 0.6361 0.0697 0.2464; 0.9866 0.9234 0.9735; 0.4866 0.5501 0.9735", "O": "0.4296 0.2669 0.7558; 0.4120 0.6395 0.7940; 0.0654 0.6165 0.4344; 0.4169 0.8064 0.4760; 0.0898 0.9074 0.2234; 0.2461 0.4912 0.0590; 0.9296 0.9889 0.7558; 0.9120 0.6545 0.7940; 0.5654 0.3180 0.4344; 0.9169 0.1696 0.4760; 0.2988 0.0389 0.0683; 0.7461 0.0677 0.0590; 0.5898 0.8159 0.2234; 0.7988 0.5294 0.0683"}}, "notes_on_the_results": {"doubts": ["From some starts the learned potential relaxed the rutile cell into another structure, which it put about 393 meV per formula unit lower, so that cell is probably only metastable.", "The rutile cell is partly rebuilt, since its framework has 4 bonds that the ideal phase lacks."]}, "run_times": ["a search with the learned potential PET-MAD, 4 runs (22 atoms): 322 to 423 s each on 16 vCPUs (AMD EPYC).", "a search with the learned potential PET-MAD, 4 runs (22 atoms): 385 to 826 s each on 32 vCPUs (AMD EPYC, Intel Xeon).", "PBEsol relaxation in VASP, 10 runs (22 atoms): 145 to 876 s each on 16 vCPUs (AMD EPYC, Intel Xeon).", "PBEsol forces on displaced atoms in VASP, 7 runs (22 atoms): 868 to 1,766 s each on 16 vCPUs (AMD EPYC, Intel Xeon).", "r²SCAN+rVV10 relaxation in VASP, 3 runs (22 atoms): 922 to 1,136 s each on 16 vCPUs (AMD EPYC, Intel Xeon).", "PBEsol permittivity and Born charges by perturbation theory in VASP, 3 runs (22 atoms): 1,147 to 1,834 s each on 16 vCPUs (AMD EPYC).", "r²SCAN+rVV10 forces on displaced atoms in VASP, 6 runs (22 atoms): 623 to 1,684 s each on 16 vCPUs (AMD EPYC, Intel Xeon).", "LDA relaxation in VASP, 3 runs (22 atoms): 233 to 473 s each on 16 vCPUs (AMD EPYC, Intel Xeon).", "LDA forces on displaced atoms in VASP, 3 runs (22 atoms): 676 to 1,098 s each on 16 vCPUs (AMD EPYC).", "r²SCAN+rVV10 relaxation under constant forces in VASP, 2 runs (22 atoms): 1,461 to 2,124 s each on 16 vCPUs (AMD EPYC, Intel Xeon).", "r²SCAN+rVV10 levels on a fine mesh in VASP (22 atoms): 581 s on 16 vCPUs (AMD EPYC).", "PBEsol relaxation under constant forces in VASP, 2 runs (22 atoms): 325 to 448 s each on 16 vCPUs (AMD EPYC).", "PBEsol levels on a fine mesh in VASP, 4 runs (22 atoms): 230 to 480 s each on 16 vCPUs (AMD EPYC, Intel Xeon).", "LDA permittivity and Born charges by perturbation theory in VASP (22 atoms): 3,357 s on 16 vCPUs (AMD EPYC).", "LDA relaxation under constant forces in VASP, 2 runs (22 atoms): 329 to 469 s each on 16 vCPUs (AMD EPYC).", "LDA levels on a fine mesh in VASP (22 atoms): 223 s on 16 vCPUs (Intel Xeon).", "HSE06 single point in VASP, 3 runs (22 atoms): 528 to 702 s each on 32 vCPUs (AMD EPYC, Intel Xeon).", "dielectric-dependent hybrid single point in VASP (22 atoms): 635 s on 32 vCPUs (AMD EPYC).", "a relaxation with the learned potential PET-MAD, 3 runs (22 atoms): 29 to 47 s each on 8 vCPUs (Intel Xeon)."]}